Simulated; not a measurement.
{"formula": "C6H10NNaO9S", "space_group": "P-1", "property": "refractive index and optical absorption", "method": {"name": "r²SCAN+rVV10 by independent particles, moved to HSE06's gap, without excitons, local fields, phonons or spin–orbit coupling", "program": "dft", "known_error": "In our tests on 54 crystals with direct gaps over 1.2 eV, it missed the refractive index measured below the gap by 3% on average, while Abbe numbers were about a quarter too high, and absorption near the edge was often only half the measured."}, "notes": ["Local fields would lower the index and the absorption most for light polarised perpendicular to its chains.", "The onsets share the error of HSE06's gap. In our tests on 150 semiconductors to which it gave 1 to 4 eV, HSE06 missed the measured gap by 0.3 eV on average, and was up to about 1 eV too narrow in ionic ones.", "Coordinates of k are in the reciprocal axes of the conventional cell.", "The remaining notes are on the crystal's structure and ground state.", "The gap in r²SCAN+rVV10 is typically 20 to 30% too narrow, by our tests."], "values": {"refractive_index_at_long_wavelengths": 1.74, "electronic_permittivity": 3.02, "refractive_index_at_589_nm": 1.8, "refractive_index_at_589_nm_by_polarisation": {"at 40° from b": 1.52, "at 49° from a": 1.9, "at 38° from c": 1.94}, "birefringence_at_long_wavelengths": 0.344, "birefringence_at_589_nm": 0.423, "abbe_number": 14, "onset_of_direct_absorption_at_1_per_μm_eV": 3.38, "onset_above_band_gap_eV": 0.03, "onset_of_direct_absorption_at_10_per_μm_eV": 3.42, "direct_absorption_at_589_nm_per_μm": 0, "efficiency_of_an_ideal_solar_cell_0.5_μm_thick_by_direct_absorption_percent": 1.5}, "structure": {"cell": {"a": 5.352, "b": 7.835, "c": 12.513, "alpha": 95.85, "beta": 94.92, "gamma": 96.77}, "sites": [["Na", "2i", 0.0707, 0.2867, 0.166], ["C", "2i", 0.2271, 0.844, 0.3954], ["C", "2i", 0.3102, 0.778, 0.301], ["C", "2i", 0.3443, 0.8188, 0.4967], ["C", "2i", 0.3617, 0.3436, 0.5994], ["C", "2i", 0.445, 0.275, 0.5029], ["C", "2i", 0.4838, 0.3176, 0.6964], ["O", "2i", 0.131, 0.7378, 0.0154], ["O", "2i", 0.1387, 0.397, 0.4077], ["O", "2i", 0.1877, 0.5086, 0.7917], ["O", "2i", 0.2441, 0.8878, 0.581], ["O", "2i", 0.2583, 0.9123, 0.7934], ["O", "2i", 0.308, 0.0875, 0.0711], ["O", "2i", 0.2941, 0.2547, 0.874], ["O", "2i", 0.367, 0.2349, 0.3181], ["O", "2i", 0.3869, 0.4972, 0.1194], ["N", "2i", 0.3079, 0.3048, 0.4046], ["H", "2i", -0.0179, 0.7252, 0.0554], ["H", "2i", 0.0684, 0.9182, 0.3952], ["H", "2i", 0.2319, 0.6503, 0.0393], ["H", "2i", 0.2156, 0.7992, 0.2243], ["H", "2i", 0.2027, 0.4171, 0.5963], ["H", "2i", 0.2518, 0.965, 0.0459], ["H", "2i", 0.2497, 0.0353, 0.8105], ["H", "2i", 0.3207, 0.8684, 0.653], ["H", "2i", 0.346, 0.1426, 0.0074], ["H", "2i", 0.4106, 0.8949, 0.8386], ["S", "2i", 0.3861, 0.406, 0.8193]], "relaxed_in": "r²SCAN+rVV10", "starting_structure": "a measured one from the Crystallography Open Database"}, "ground_state": {"method": "r²SCAN+rVV10", "program": "dft", "energy_above_hull_meV_per_atom": 244, "magnetic_order": "none"}, "notes_on_the_results": {"notes": ["Every transition is moved up by 0.82 eV, which makes the least direct gap 3.36 eV, as in HSE06. That is also its band gap, to within 0.02 eV.", "The transition across r²SCAN+rVV10's least direct gap, at the zone-boundary point k = (0.5, −0.5, 0), is forbidden or nearly so: its Kane energy 2|p|²/m is under 0.01 eV. The first transition at that point whose mean Kane energy is 1 eV or more lies 1.80 eV higher. But absorption is strong just above that gap, so the transition across the least direct gap doesn't describe the edge.", "Some polarisation reaches 1 per μm at 3.37 eV, and each has done so by 4.10 eV. But they don't all reach it at once until 4.61 eV.", "Up to 10 eV, the mean ε₂, smoothed, has peaks of 2.3 at 3.5 eV, 2.0 at 4.5 eV, 3.9 at 5.5 eV and 2.3 at 6.0 eV.", "The remaining notes are on the crystal's structure and ground state.", "Its volume ends 7% smaller than in the measured structure from which it began. The calculation leaves out thermal and zero-point expansion."]}, "run_times": {"this_property": ["HSE06 single point with band energies (56 atoms, 18 k-points, bands at 7 k-points): 46 s on 32 vCPUs (AMD EPYC).", "r²SCAN+rVV10 single point with independent-particle optics, 2 runs (56 atoms, 40 k-points): 37 s (1 k-point for the optics, 77 empty bands) and 10 min (130 empty bands) on 16 vCPUs (AMD EPYC).", "Together these used 3.2 vCPU-hours."]}}